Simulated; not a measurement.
{"reaction": "[Sn(OiPr)4]2 → 2 Sn(OiPr)4", "what": "Splitting the dimer of tetraisopropoxotin, in the gas", "ligands": {"OiPr": "isopropoxo"}, "about": "Each species is calculated as one uncharged molecule in vacuum, in its lowest form found, whatever its form in a real solid, liquid or vapour. Molecules are chosen to fill series, and some have never been made.", "series": ["Splitting the dimer of M(OiPr)4, in the gas", "Splitting the dimer of SnZ4, in the gas"], "method": {"program": "The DFT code, in Gaussian basis sets, with all electrons and scalar relativity (X2C).", "structures": "Shapes, conformers and spins were searched with the learned potential OrbMol-v2. The lowest few of each spin were then relaxed in PBE0-D3(BJ), which also gave the harmonic vibrations. That used x2c-TZVPPall on C and H, and the energies' basis on other atoms.", "energies": "Single points on those structures, each with a search for lower electronic states, in x2c-TZVPPall (quadruple zeta from K on) with added diffuse functions, and with no counterpoise correction. Open shells are unrestricted, and so is a singlet where that lowers it. Each species has the spin that is lowest in ωB97M-V, which is the main method. ωB97M(2) is a double hybrid.", "thermal_terms": "An ideal gas at 1 bar, of rigid rotors with PBE0-D3(BJ)'s unscaled harmonic vibrations. The entropy of modes under about 100 cm⁻¹ is damped by Grimme's formula. Only one conformer counts, so entropies and free energies of floppy molecules are rough. All the methods share these terms, and the spin–orbit shift.", "charges_and_bond_orders": "Intrinsic charges and spin populations come from the DFT code's own form of intrinsic atomic orbitals, and bond orders are Wiberg–Mayer indices in similar orbitals.", "spin_orbit_coupling": "Its shift is that of self-consistent two-component PBE0, in a triple-zeta basis with spin–orbit core potentials on heavy atoms. A light degenerate radical has its first-order lowering instead, and a free F, Cl or Br atom has its hydride's shift plus that lowering (an atom's from the DFT code's built-in PBE atom)."}, "check_against_measurements": "This reaction counts as unchecked, as the check had too few cases like it. On 20 measured enthalpies of splitting dimers (halides of Li, Na, K, Al, Ga, In, Sn and Fe, and Al2Me6), ωB97M-V is off by a mean of 5 kJ/mol (3.1%), and passes the marks that were set beforehand.", "check_of_the_search": "Of 139 random reactions that were searched again, with 2.5 times the effort and other random starts, 0 of 263 species and 2 of 32 saddles came out over 4 kJ/mol lower. The largest fall in a barrier was 41 kJ/mol (13%). The reaction enthalpies moved by a mean of 0.1 kJ/mol (0.04%). That leaves out 1 whose repeat hadn't ended.", "products_less_reactants": {"enthalpy_at_298_K_kJ_per_mol": {"ωB97M-V": 143.9, "PBE0-D3(BJ)": 127.7, "r²SCAN-D4": 135.2, "ωB97M(2)": 142.3}, "agreement": "The 4 values agree on its sign. They span 16 kJ/mol, or 11% of ωB97M-V's.", "its_parts_kJ_per_mol": {"ωB97M-V electronic energy": 153.0, "spin–orbit shift": -0.3, "PBE0-D3(BJ) zero-point energy": -8.2, "heating to 298 K": -0.7}, "PBE0-D3(BJ)_entropy_at_298_K_J_per_mol_K": 218, "ωB97M-V_Gibbs_energy_at_1_bar_kJ_per_mol": {"298 K": 79, "500 K": 35, "700 K": -8}, "D3(BJ)_dispersion's_part_of_PBE0's_value_kJ_per_mol": 56.6}, "ceilings_on_the_rate": {"method": "A rough ceiling, as no path was searched: the equilibrium constant, times the rate at which the two products would rejoin if every collision of hard spheres 5 Å across did so, and at most kT/h. A barrier to rejoining, a change of spin or the need to line up makes the real rate lower, perhaps by powers of ten. It's the forward rate alone, in the high-pressure limit, so a small molecule at a reactor's pressure can be far slower, and a surface far faster. The rates aren't checked against measurements, and an error of 10 kJ/mol changes one 8-fold at 300 °C. The methods share their entropies, whose error can be tenfold too, and isn't in the spread.", "200 °C": {"log10_of_the_rate_per_s": {"ωB97M-V": 4.7, "PBE0-D3(BJ)": 6.5, "r²SCAN-D4": 5.6, "ωB97M(2)": 4.8}, "spread_across_methods_in_powers_of_ten": 1.8, "in_ωB97M-V": {"set_by": "the products' parting", "ΔH_kJ_per_mol": 141, "log10_of_the_prefactor_of_exp(−ΔH/RT)_per_s": 20.3}}, "300 °C": {"log10_of_the_rate_per_s": {"ωB97M-V": 7.4, "PBE0-D3(BJ)": 8.9, "r²SCAN-D4": 8.2, "ωB97M(2)": 7.5}, "spread_across_methods_in_powers_of_ten": 1.5, "in_ωB97M-V": {"set_by": "the products' parting", "ΔH_kJ_per_mol": 140, "log10_of_the_prefactor_of_exp(−ΔH/RT)_per_s": 20.1}}, "400 °C": {"log10_of_the_rate_per_s": {"ωB97M-V": 9.3, "PBE0-D3(BJ)": 10.5, "r²SCAN-D4": 9.9, "ωB97M(2)": 9.4}, "spread_across_methods_in_powers_of_ten": 1.3, "in_ωB97M-V": {"set_by": "the products' parting", "ΔH_kJ_per_mol": 138, "log10_of_the_prefactor_of_exp(−ΔH/RT)_per_s": 20.0}}}, "species": [{"species": "[Sn(OiPr)4]2", "name": "tetraisopropoxotin dimer", "formula": "C24H56O8Sn2", "spin": "singlet", "starts_relaxed": {"by the learned potential": 124, "by DFT, until clearly higher": 3}, "in_PBE0-D3(BJ)": {"bonds_to_the_centre": [{"ligand": "OiPr", "count": 4, "distances_Å": {"Sn–O": 1.955}, "bond_order": 0.7, "relaxed_force_constant_N_per_m": 302, "ligand's_intrinsic_charge_e": -0.47}, {"ligand": "OiPr", "count": 2, "binds": "bridging", "distances_Å": {"Sn–O": [2.047, 2.173]}, "sum_of_those_bonds'_orders": 0.87, "ligand's_intrinsic_charge_e": -0.37}, {"ligand": "OiPr", "count": 2, "distances_Å": {"Sn–O": 1.975}, "bond_order": 0.66, "relaxed_force_constant_N_per_m": 284, "ligand's_intrinsic_charge_e": -0.48}], "angles_degrees": {"O–Sn–O": [72, 84, 89, 96, 99, 101, 112, 118, 124, 167]}, "distance_between_the_centres_Å": 3.421, "bond_order_between_the_centres": 0.0, "centre's_charge_e": {"intrinsic": 1.78, "Bader": 2.53}, "dipole_moment_D": 0.12, "highest_filled_level_eV": -7.41, "orbital_gap_eV": 6.18, "zero_point_energy_kJ_per_mol": 2068.7, "entropy_at_298_K_J_per_mol_K": 1121, "strongest_harmonic_infrared_bands_[cm⁻¹,km/mol]": [[1006, 429], [1152, 540], [1163, 236], [1404, 198], [3128, 448]], "atoms_Å": "Sn 0.000 0.000 0.000; C -1.725 -2.062 2.667; C -2.283 -1.304 1.478; C -3.713 -0.864 1.714; O -1.510 -0.141 1.233; H -1.734 -1.426 3.555; H -0.698 -2.380 2.481; H -2.321 -2.953 2.874; H -2.257 -1.965 0.604; H -4.362 -1.725 1.887; H -3.762 -0.211 2.588; H -4.092 -0.310 0.854; C -3.533 -1.340 -2.049; C -2.365 -0.380 -2.061; C -2.085 0.190 -3.432; O -1.177 -1.007 -1.524; H -3.353 -2.168 -2.735; H -3.707 -1.736 -1.049; H -4.436 -0.814 -2.364; H -2.573 0.444 -1.373; H -2.962 0.728 -3.796; H -1.864 -0.611 -4.140; H -1.248 0.884 -3.381; C 0.333 2.158 2.832; C 1.098 0.861 2.652; C 2.431 0.887 3.375; O 1.369 0.614 1.284; H 0.137 2.351 3.890; H 0.910 2.994 2.432; H -0.629 2.110 2.318; H 0.490 0.046 3.066; H 2.958 -0.059 3.244; H 3.058 1.686 2.974; H 2.290 1.060 4.444; C 0.165 3.743 -1.928; C 0.804 2.641 -1.107; C 2.229 2.362 -1.540; O -0.001 1.483 -1.270; H -0.861 3.916 -1.602; H 0.724 4.675 -1.827; H 0.148 3.463 -2.984; H 0.815 2.945 -0.054; H 2.246 2.031 -2.581; H 2.673 1.586 -0.914; H 2.847 3.258 -1.451; Sn -0.081 -2.575 -2.251; C 1.585 -0.372 -4.798; C 2.190 -1.200 -3.681; C 3.611 -1.619 -3.996; O 1.431 -2.379 -3.475; H 1.555 -0.953 -5.722; H 0.569 -0.064 -4.549; H 2.175 0.530 -4.976; H 2.197 -0.593 -2.767; H 4.251 -0.747 -4.140; H 3.629 -2.219 -4.908; H 4.022 -2.222 -3.185; C 3.435 -1.333 -0.142; C 2.232 -2.249 -0.127; C 1.904 -2.771 1.252; O 1.078 -1.592 -0.699; H 3.270 -0.475 0.510; H 3.649 -0.980 -1.150; H 4.310 -1.880 0.215; H 2.421 -3.099 -0.788; H 2.748 -3.339 1.646; H 1.706 -1.944 1.936; H 1.038 -3.430 1.201; C -0.366 -4.660 -5.136; C -1.158 -3.384 -4.925; C -2.487 -3.418 -5.654; O -1.439 -3.178 -3.552; H -0.163 -4.821 -6.197; H -0.928 -5.518 -4.760; H 0.593 -4.607 -4.617; H -0.565 -2.546 -5.314; H -3.034 -2.487 -5.500; H -3.099 -4.240 -5.277; H -2.339 -3.559 -6.726; C -0.193 -6.375 -0.440; C -0.859 -5.250 -1.205; C -2.274 -4.994 -0.727; O -0.057 -4.093 -1.022; H 0.825 -6.531 -0.798; H -0.749 -7.307 -0.558; H -0.148 -6.132 0.624; H -0.896 -5.518 -2.268; H -2.265 -4.691 0.323; H -2.740 -4.204 -1.318; H -2.888 -5.892 -0.824"}}, {"species": "Sn(OiPr)4", "name": "tetraisopropoxotin", "formula": "C12H28O4Sn", "spin": "singlet", "starts_relaxed": {"by the learned potential": 88, "by DFT, until clearly higher": 2}, "in_PBE0-D3(BJ)": {"bonds_to_the_centre": [{"ligand": "OiPr", "count": 4, "distances_Å": {"Sn–O": 1.952}, "bond_order": 0.73, "relaxed_force_constant_N_per_m": 317, "ligand's_intrinsic_charge_e": -0.44}], "angles_degrees": {"O–Sn–O": [107, 108, 114]}, "centre's_charge_e": {"intrinsic": 1.76, "Bader": 2.45}, "dipole_moment_D": 0.01, "highest_filled_level_eV": -7.6, "orbital_gap_eV": 6.78, "zero_point_energy_kJ_per_mol": 1030.3, "entropy_at_298_K_J_per_mol_K": 669, "strongest_harmonic_infrared_bands_[cm⁻¹,km/mol]": [[576, 154], [998, 400], [1163, 468], [1195, 173], [3125, 198]], "atoms_Å": "Sn 0.000 0.000 0.000; C 1.645 0.549 3.178; C 1.810 -0.656 2.273; C 0.844 -1.770 2.626; O 1.706 -0.277 0.907; H 1.819 0.277 4.222; H 2.358 1.328 2.904; H 0.634 0.953 3.090; H 2.833 -1.039 2.376; H -0.190 -1.415 2.571; H 0.958 -2.614 1.943; H 1.014 -2.124 3.645; C -1.121 -1.737 -2.969; C -0.489 -2.365 -1.743; C 1.016 -2.486 -1.875; O -0.862 -1.656 -0.568; H -0.914 -2.333 -3.861; H -2.203 -1.670 -2.846; H -0.725 -0.730 -3.126; H -0.907 -3.369 -1.603; H 1.468 -1.504 -2.053; H 1.281 -3.124 -2.720; H 1.453 -2.910 -0.970; C -3.219 -0.406 1.608; C -2.613 0.894 1.116; C -3.030 1.216 -0.305; O -1.200 0.877 1.265; H -4.310 -0.359 1.585; H -2.906 -0.606 2.634; H -2.896 -1.237 0.976; H -2.948 1.709 1.769; H -2.746 0.405 -0.983; H -4.114 1.334 -0.374; H -2.559 2.138 -0.649; C 2.696 1.602 -1.801; C 1.284 2.129 -1.638; C 1.150 3.038 -0.433; O 0.351 1.058 -1.602; H 2.761 0.958 -2.679; H 2.989 1.024 -0.921; H 3.405 2.424 -1.925; H 1.014 2.700 -2.535; H 1.449 2.513 0.481; H 1.796 3.913 -0.531; H 0.121 3.380 -0.315"}}], "notes_on_the_results": {"remarks": ["The dimer is bridged by 2 OiPr."]}, "run_times": ["search over shapes, conformers and spins, with the learned potential OrbMol-v2, 2 runs (45 to 90 atoms): 1,500 to 8,244 s each on 4 vCPUs (AMD EPYC).", "PBE0-D3(BJ) relaxations and vibrations, in the DFT code (90 atoms): 258 s on one H200.", "single points in four functionals, with PBE0's charges and bond orders, in the DFT code (90 atoms): 77 s on one H200.", "PBE0-D3(BJ) relaxations and vibrations, in the DFT code (45 atoms): 1,113 s on 16 vCPUs (AMD EPYC).", "single points in four functionals, with PBE0's charges and bond orders, in the DFT code (45 atoms): 441 s on 16 vCPUs (AMD EPYC).", "PBE0 single points without and with spin–orbit coupling, in the DFT code (90 atoms): 74 s on 32 vCPUs (AMD EPYC).", "PBE0 single points without and with spin–orbit coupling, in the DFT code (45 atoms): 51 s on 16 vCPUs (AMD EPYC)."]}